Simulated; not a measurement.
{"formula": "MgCu4Zn8", "space_group": "I4/m", "property": "plasma frequency and Fermi velocity", "method": {"name": "r²SCAN", "program": "The DFT code and BoltzTraP2 26.3.1", "known_error": "In our tests on 28 metals, its plasma frequencies missed the measured ones by 13% in the median and were mostly too high, most of all in the magnets Fe and FeSn, at 1.7 and 2.6 times the measured."}, "notes": ["BoltzTraP2 interpolated the bands from 11136 irreducible k-points. The sums over the Fermi surface are at 300 K, without spin–orbit coupling. The plasma frequency is Drude's, unscreened. All electrons are taken to have one mean free path λ, which isn't calculated. Correlations that make electrons heavier are left out."], "caution": "The crystal's structure or ground state is in some doubt; see the notes after the results.", "values": {"plasma_frequency_eV": 7.84, "rms_fermi_velocity_1e5_m_per_s": 12.3, "resistivity_times_mean_free_path_1e-16_ohm_m2": 10.1, "lowest_plasma_frequency_eV": 7.78, "highest_plasma_frequency_eV": 7.87, "resistivity_times_mean_free_path_along_best_axis_1e-16_ohm_m2": 10.1, "resistivity_times_mean_free_path_along_worst_axis_1e-16_ohm_m2": 10.1}, "structure": {"cell": {"a": 10.977, "c": 2.901}, "sites": [["Mg", "2a", 0, 0, 0], ["Cu", "8h", 0.2888, 0.4704, 0], ["Zn", "8h", 0.0914, 0.6104, 0], ["Zn", "8h", 0.1574, 0.2087, 0]], "relaxed_in": "r²SCAN", "starting_structure": "a calculated one from the Alexandria database"}, "ground_state": {"method": "r²SCAN", "program": "dft", "energy_above_hull_meV_per_atom": 67, "magnetic_order": "none"}, "notes_on_the_results": {"notes": ["The plasma frequency is 7.87 eV in the ab plane and 7.78 along c, with a root mean square of 7.84. On their own k-mesh, these sums have 0.21 states per eV and atom at the Fermi level.", "The remaining notes are on the crystal's structure and ground state.", "The crystal's relaxation moved far from the starting structure.", "Another structure of this formula, one from Alexandria in space group I4/mmm, lies 45 meV per atom below the crystal."]}, "run_times": {"this_property": ["r²SCAN single point with band energies, 22 runs (13 atoms, 324 k-points): from 18 s (bands at 91 k-points) to 2.1 min (bands at 1,244 k-points) on 16 vCPUs (Intel Xeon), summing to 17 min.", "BoltzTraP2, band interpolation and Boltzmann transport, 4 runs (13 atoms, 5 bands): from 8 s (483 irreducible k-points) to 15 s (1,311 irreducible k-points) on 4 vCPUs (AMD EPYC), summing to 41 s.", "BoltzTraP2, band interpolation and Boltzmann transport, 2 runs (13 atoms, 5 bands): 54 s (3,732 irreducible k-points) and 8.0 min (11,136 irreducible k-points) on 32 vCPUs (AMD EPYC).", "Together these used 9.4 vCPU-hours."]}}